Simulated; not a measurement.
{"molecule": "TiFCl3", "what": "The cross section and rate for the ionisation of trichlorofluorotitanium by electrons, with its polarisability, in the gas", "formula": "Cl3FTi", "about": "Each species is calculated as one molecule in vacuum, in its lowest form found. Molecules are chosen to fill series, and some have never been made.", "series": ["The ions of MFCl3, in the gas", "The ions of TiCl3X, in the gas", "The ions of TiF₄₋ₙClₙ, in the gas", "The ions of TiFClₙ, in the gas"], "method": {"structure": "The lowest form found of the neutral, a singlet, from starts that the learned potential OrbMol-v2 proposed. It was relaxed in ωB97X-D3(BJ), in PySCF.", "cross_section": "The binary-encounter-Bethe (BEB) model of Kim and Rudd (Phys. Rev. A 50, 3954), a formula with no fitted constant, on the binding and kinetic energies of Hartree–Fock orbitals from PySCF 2.15.1. Those are in def2-TZVP. The level with the largest share (95%) of the orbital that ωB97X-D3(BJ)'s ion lacks is moved to ωB97M-V's vertical ionisation energy, as is any that lies above that, and the others keep Hartree–Fock's energies, which are often too deep. The rates depend strongly on those levels, so they're rougher than the peak. It's the total over all the ions that a collision gives, but leaves out excitation followed by autoionisation. Orbitals of like energies are listed together. Atoms beyond Ne have that basis uncontracted, and SBKJC core potentials, after Huo and Kim (Chem. Phys. Lett. 319, 576). Ionisation from those cores is left out.", "on_G₀W₀'s_levels": "The same sum, on ωB97X-D3(BJ)'s orbitals in that basis, with their binding energies from PySCF's G₀W₀ (density-fitted, by analytic continuation), and with no level moved. Each estimates a band of the photoelectron spectrum, without spin–orbit coupling, though beyond about 20 eV a real band often breaks up into satellites. Levels that DFT puts deeper than 40 eV only keep DFT's energies, and are marked so. A level's make-up is Löwdin's, in the free atoms' orbitals.", "dipole_and_polarisability": "ωB97M-V without its VV10 term, in PySCF, with all electrons in x2c-TZVPPall and diffuse functions. The polarisability is the electronic part alone, from the dipole in small static fields."}, "checks_against_measurements": ["On 1 measured peak cross section of a transition metal's compound, BEB on Hartree–Fock's levels is off by 0.30 Å² (2.0%), but that is too few to judge. BEB on G₀W₀'s levels is off by 9.7%.", "The rates, and the cross sections away from the peak, aren't checked.", "On 23 measured first photoelectron bands of transition metals' compounds (mostly closed shells), G₀W₀ is off by a mean of 0.25 eV (2.6%) and at most 0.7 eV, which passes the limit of 5% that was set beforehand. Their deeper levels aren't checked.", "On 16 measured polarisabilities (of hydrides, halides, three metallocenes and OsO4), ωB97M-V is off by a mean of 0.31 Å³ (3.6%), which passes the limit of 6% that was set beforehand, as do its trends. It had no case like this one, so this counts as unchecked."], "vertical_ionisation_energy_eV": {"ωB97M-V": 11.95, "PBE0-D3(BJ)": 11.6, "r²SCAN-D4": 11.38, "B2GP-PLYP-D3(BJ)": 11.83, "CCSD(T)": 11.95}, "Hartree–Fock_orbitals_[binding_eV,kinetic_eV,electrons]": [[12.9, 24.3, 2, "moved to the ionisation energy"], [13.4, 25.0, 4], [14.3, 23.5, 6], [15.0, 33.6, 4], [15.4, 25.7, 2], [18.7, 80.0, 4], [19.4, 87.1, 2], [30.1, 16.3, 6], [43.0, 108.2, 2], [55.6, 66.5, 6], [86.0, 37.8, 2], [716.2, 1013.4, 2]], "BEB_cross_section_Å²": {"12 eV": 0.00508, "15 eV": 0.692, "20 eV": 3.52, "30 eV": 7.59, "50 eV": 11.1, "70 eV": 12.0, "100 eV": 11.9, "200 eV": 9.69, "500 eV": 5.81, "1000 eV": 3.56}, "its_peak": {"eV": 80, "Å²": 12.1}, "BEB_rate_coefficient_for_Maxwellian_electrons_m³_per_s": {"kT = 2 eV": {"value": 1.1e-16, "with_the_methods'_highest_and_lowest_ionisation_energies": [1.1e-16, 1.2e-16]}, "kT = 3 eV": {"value": 1.3e-15, "with_the_methods'_highest_and_lowest_ionisation_energies": [1.3e-15, 1.4e-15]}, "kT = 5 eV": {"value": 1.2e-14, "with_the_methods'_highest_and_lowest_ionisation_energies": [1.2e-14, 1.2e-14]}, "kT = 10 eV": {"value": 7.3e-14, "with_the_methods'_highest_and_lowest_ionisation_energies": [7.3e-14, 7.5e-14]}}, "on_G₀W₀'s_levels": {"G₀W₀_levels_[binding_eV,kinetic_eV,electrons,make-up]": [[12.1, 24.7, 2, "100% Cl 3p"], [12.4, 26.8, 4, "94% Cl 3p"], [13.2, 25.5, 6, "88% Cl 3p"], [13.7, 37.0, 4, "77% Cl 3p"], [14.1, 26.5, 2, "86% Cl 3p"], [16.0, 80.1, 4, "86% F 2p"], [16.5, 89.7, 2, "85% F 2p"], [25.2, 16.5, 6, "91% Cl 3s"], [36.4, 110.0, 2, "89% F 2s"], [47.6, 65.2, 6, "97% Ti 3p", "DFT's"], [72.8, 37.1, 2, "98% Ti 3s", "DFT's"], [674.7, 1012.9, 2, "100% F 1s", "DFT's"]], "BEB_cross_section_Å²": {"15 eV": 1.33, "20 eV": 4.7, "30 eV": 9.28, "50 eV": 13.1, "70 eV": 14.0, "100 eV": 13.7, "200 eV": 11.0, "500 eV": 6.57, "1000 eV": 4.01}, "its_peak": {"eV": 77, "Å²": 14.0}, "BEB_rate_coefficient_for_Maxwellian_electrons_m³_per_s": {"kT = 2 eV": 1.7e-16, "kT = 3 eV": 1.9e-15, "kT = 5 eV": 1.5e-14, "kT = 10 eV": 9e-14}, "agreement": "Its first level, at 12.06 eV, is 1% above ωB97M-V's vertical ionisation energy without its spin–orbit shift. Its peak is 16% above that on Hartree–Fock's levels, and its rate at kT = 3 eV is 43% above theirs."}, "in_ωB97M-V": {"dipole_moment_D": 0.22, "mean_polarisability_Å³": 11.6}, "atoms_in_ωB97X-D3(BJ)_Å": "Ti 0.000 0.000 0.000; F 1.261 -0.958 -0.703; Cl 0.676 2.045 0.187; Cl -0.489 -0.783 1.955; Cl -1.749 -0.074 -1.269", "run_times": ["ωB97X-D3(BJ) relaxations of a neutral species, with its vibrations, and its single points in four functionals and with spin–orbit coupling, and its ions at that structure, its Hartree–Fock orbitals and its dipole in small fields, in PySCF (5 atoms): 547 s on 4 vCPUs (Intel Xeon).", "ωB97X-D3(BJ) single points of a neutral and its cation, with the neutral's Hartree–Fock orbitals and G0W0 levels, in PySCF (5 atoms): 60 s on 4 vCPUs (Intel Xeon)."]}